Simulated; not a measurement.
{"formula": "TiIrPdGa", "space_group": "I-4m2", "property": "plasma frequency and Fermi velocity", "method": {"name": "r²SCAN", "program": "The DFT code and BoltzTraP2 26.3.1", "known_error": "In our tests on 28 metals, its plasma frequencies missed the measured ones by 13% in the median and were mostly too high, most of all in the magnets Fe and FeSn, at 1.7 and 2.6 times the measured."}, "notes": ["BoltzTraP2 interpolated the bands from 301 irreducible k-points. The sums over the Fermi surface are at 300 K, without spin–orbit coupling. The plasma frequency is Drude's, unscreened. All electrons are taken to have one mean free path λ, which isn't calculated. Correlations that make electrons heavier are left out."], "structure": {"cell": {"a": 3.993, "c": 7.269}, "sites": [["Ti", "2a", 0, 0, 0], ["Ir", "2c", 0, 0.5, 0.25], ["Pd", "2d", 0, 0.5, 0.75], ["Ga", "2b", 0, 0, 0.5]], "relaxed_in": "r²SCAN", "starting_structure": "a calculated one from the Alexandria database"}, "values": {"plasma_frequency_eV": 1.69, "rms_fermi_velocity_1e5_m_per_s": 3.43, "resistivity_times_mean_free_path_1e-16_ohm_m2": 64.0, "lowest_plasma_frequency_eV": 1.48, "highest_plasma_frequency_eV": 2.05, "resistivity_times_mean_free_path_along_best_axis_1e-16_ohm_m2": 42.9, "resistivity_times_mean_free_path_along_worst_axis_1e-16_ohm_m2": 84.9}, "ground_state": {"method": "r²SCAN", "program": "dft", "energy_above_hull_meV_per_atom": 21, "magnetic_order": "none"}, "notes_on_the_results": {"notes": ["The plasma frequency is 1.48 eV in the ab plane and 2.05 along c, with a root mean square of 1.69. On their own k-mesh, these sums have 0.13 states per eV and atom at the Fermi level.", "The resistivity times λ is 84.9 × 10⁻¹⁶ Ω m² in the ab plane and 42.9 along c, with a harmonic mean of 64.0."]}, "run_times": {"this_property": ["r²SCAN single point with band energies, 3 runs (4 atoms, 800 k-points): from 15 s (bands at 163 k-points) to 20 s (bands at 301 k-points) on 4 vCPUs (AMD EPYC), summing to 53 s.", "BoltzTraP2, band interpolation and Boltzmann transport, 2 runs (4 atoms, 5 bands): 5 s (163 irreducible k-points) and 6 s (301 irreducible k-points) on 4 vCPUs (AMD EPYC).", "Together these used 4.3 vCPU-minutes."]}}